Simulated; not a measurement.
{"formula": "La2Y3Sn2", "space_group": "C2/m", "property": "relaxed structure and formation energy", "method": {"name": "r²SCAN", "program": "dft", "known_error": "On alloys and other crystals with few anions or none in our tests, it missed measured formation enthalpies by 0.05 eV per atom and volumes by 1.5% on average. Its competing phases and elements may have used any of our builds. Put on one zero, their energies agreed within 0.13 meV per atom in nine of ten, but about one magnetic run in fifty ended in another state."}, "notes": ["A learned potential took the relaxation's first steps, and DFT finished it. No distortion of lower symmetry was looked for, except any that an order of spins or orbitals brings, so the crystal may be unstable against one.", "The values with spin–orbit coupling rest on a further run, with no atom moved and the spins started along c. All the others leave it out.", "The hull is built from a list of measured and predicted phases of these elements, in the same method. Most of those were relaxed by a learned potential and then loosely by DFT, which in a few left the potential's cell as it was.", "In our tests the cohesive energies of 22 transition metals missed by 0.4 eV per atom on average, and a compound carries its elements' errors in proportion.", "The states at the Fermi level are averaged over about 0.1 eV.", "A label such as Y1 counts that element's sites, in the structure's order.", "The formation energy is relative to double hcp La, hcp Y (ferromagnetic in r²SCAN, unlike the real metal; the moments lower that metal by about 40 meV per Y atom) and grey Sn.", "Our list of phases has no other structure of this formula, so none was compared.", "r²SCAN puts grey tin, the reference for Sn, about 0.1 eV per atom too far below white tin, the metal (against the real difference in Mehl et al., arXiv:2010.07168). So a metal's formation energy can be about 0.1 eV too high for each Sn atom, as our fit to measured intermetallics also finds, with a wide scatter. That changes its energy above the hull only where elemental Sn is a competing phase.", "r²SCAN can give a metal moments that are too large, or that the real one lacks, and can choose the wrong order."], "values": {"formation_energy_eV_per_atom": -0.616, "energy_above_hull_meV_per_atom": 45, "cohesive_energy_eV_per_atom": 4.44, "band_gap_eV": 0.0, "states_at_fermi_level_per_eV_per_atom": 0.54, "unenhanced_sommerfeld_coefficient_mJ_per_K2_per_mol_of_atoms": 1.26, "density_g_per_cm3": 5.58, "volume_Å3_per_atom": 33.21, "magnetic_order": "antiferromagnetic", "kind_of_order_is_decided_in_this_method": true, "net_moment_μB_per_formula_unit": 0.0, "formation_energy_with_spin_orbit_eV_per_atom": -0.619, "band_gap_with_spin_orbit_eV": 0.0, "states_at_fermi_level_with_spin_orbit_per_eV_per_atom": 0.54, "dimensions_of_bonding": 3, "is_polar": false, "nearest_neighbours_Å": {"Y–Sn": 3.12, "La–Sn": 3.36}, "neighbours": {"La": "4 Sn (2 at 3.36, 1 at 3.63 and 1 at 3.80 Å), 7 Y at 3.75 to 4.09 Å and 2 La at 4.13 Å", "Y1": "4 Sn at 3.12 Å, 2 Y at 3.66 Å and 4 La at 3.75 Å", "Y2": "3 Sn (2 at 3.18 and 1 at 3.21 Å), 4 Y (1 at 3.65, 1 at 3.66 and 2 at 3.68 Å) and 4 La (2 at 3.85 and 2 at 3.95 Å)", "Sn": "5 Y (2 at 3.12, 2 at 3.18 and 1 at 3.21 Å) and 4 La (2 at 3.36, 1 at 3.63 and 1 at 3.80 Å)"}, "lowest_mixture_of_other_formulas": [{"formula": "LaYSn", "space_group": "I4/mmm", "share_of_atoms": 0.857, "formation_energy_eV_per_atom": -0.771, "structure_is_from": "Alexandria"}, {"formula": "Y", "share_of_atoms": 0.143}], "energy_above_that_mixture_meV_per_atom": 45}, "structure": {"cell": {"a": 12.574, "b": 4.48, "c": 8.966, "beta": 112.98}, "sites": [["La", "4i", 0.3532, 0, 0.197], ["Y", "2a", 0, 0, 0], ["Y", "4i", 0.1241, 0, 0.4428], ["Sn", "4i", 0.3402, 0, 0.785]], "relaxed_in": "r²SCAN", "before_relaxation": {"source": "a calculated one from the Alexandria database", "space_group": "C2/m", "cell": {"a": 12.441, "b": 4.502, "c": 8.758, "beta": 111.54}, "sites": [["La", "4i", 0.3577, 0, 0.1976], ["Y", "2a", 0, 0, 0], ["Y", "4i", 0.1248, 0, 0.445], ["Sn", "4i", 0.3371, 0, 0.7876]]}}, "run_times": {"relaxation_and_ground_state": ["The learned potential PET-MAD, first guess at the structure, which DFT may not use (7 atoms): 15 s on 4 vCPUs (AMD EPYC).", "r²SCAN single point, 8 runs (7 atoms): from 14 s (144 k-points, light settings) to 2.0 min (144 k-points, spin-polarised, light settings) on 4 vCPUs (Intel Xeon), summing to 8.6 min.", "r²SCAN single point, 26 runs (spin-polarised): from 7 s (7 atoms, 180 k-points, light settings) to 4.5 min (14 atoms, 90 k-points, light settings) on 16 vCPUs, summing to 35 min.", "r²SCAN relaxation, 3 runs (spin-polarised): from 44 s (7 atoms, 189 k-points, 5 steps) to 67 s (14 atoms, 120 k-points, 5 steps) on 16 vCPUs, summing to 2.9 min.", "r²SCAN single point with band energies (14 atoms, 225 k-points, bands at 138 k-points, spin-polarised): 2.8 min on 16 vCPUs (Intel Xeon).", "r²SCAN single point with density of states (14 atoms, 60 k-points, 480-point k-mesh for the density of states, spin-polarised): 72 s on 16 vCPUs (Intel Xeon).", "r²SCAN+SOC single point with density of states (14 atoms, 60 k-points, 480-point k-mesh for the density of states): 5.5 min on 16 vCPUs (AMD EPYC).", "Together these used 13 vCPU-hours."]}}